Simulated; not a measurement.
{"formula": "BaSb2S4", "space_group": "Cc", "property": "spin–orbit splittings at the band edges", "method": {"name": "r²SCAN with spin–orbit coupling", "program": "dft", "known_error": "In our tests on 11 semiconductors with no atom heavier than tellurium, r²SCAN's split-off energies were typically 5% under the measured ones (in Carrier and Wei, arXiv:cond-mat/0403409), while its gaps are usually too narrow, and its spin splittings have had only one test against measurement (Sakano et al., arXiv:1205.3005)."}, "notes": ["The bands, and so the gap, were made self-consistent with spin–orbit coupling, with no atom moved.", "Coordinates of k are in the reciprocal axes of the conventional cell.", "The remaining notes are on the crystal's structure and ground state.", "The gap in r²SCAN+rVV10 is typically 20 to 30% too narrow, by our tests."], "values": {"r²SCAN_gap_without_the_coupling_eV": 2.02, "r²SCAN_gap_with_the_coupling_eV": 1.94, "valence_top_at": "zone-boundary point k = (0.5, 0.5, −0.5)", "conduction_bottom_at": "near k = (0.25, 0.38, −0.31)", "valence_spin_splitting_meV": 0, "valence_spin_splitting_coefficient_α_eV_Å": 0.06, "conduction_spin_splitting_meV": 61}, "structure": {"cell": {"a": 9.007, "b": 12.47, "c": 8.153, "beta": 122.48}, "sites": [["Ba", "4a", 0, 0.1253, 0], ["Sb", "4a", 0.0204, 0.4934, 0.2437], ["Sb", "4a", 0.3391, 0.2467, 0.8575], ["S", "4a", 0.1185, 0.2621, 0.3787], ["S", "4a", 0.2601, 0.0521, 0.7806], ["S", "4a", 0.2643, 0.4701, 0.0748], ["S", "4a", 0.4181, 0.1923, 0.1965]], "relaxed_in": "r²SCAN+rVV10", "starting_structure": "a calculated one from the Alexandria database"}, "ground_state": {"method": "r²SCAN+rVV10", "program": "dft", "energy_above_hull_meV_per_atom": 88, "magnetic_order": "none"}, "notes_on_the_results": {"notes": ["Without the coupling, neither edge is a threefold level that lies clear of the other bands, so no split-off energy is given.", "Spins at the valence edge: the band's two branches lie within 1 meV of each other. Near the zone-boundary point k = (0.5, 0.5, −0.5) they part by 2αk, with a linear coefficient α of 0.06 eV Å roughly along [1 −1 3], under 0.05 roughly along [2 −1 0], and next to nothing at right angles to both. The spins mix Rashba's pattern with Dresselhaus's. Their component along any one axis makes up at most 82% of their squared length, with each direction of k weighted by its splitting squared. Rashba's pattern makes up 75% of the spins' squared length, with the same weights.", "Spins at the conduction edge: the band's two branches lie 61 meV apart. The edge lies 0.195 Å⁻¹ from the zone-boundary point k = (0.5, 0.5, −0.5), where time reversal makes them meet, and 132 meV lower than the band there. That is more than the splitting, so the edge has been moved by something else, and no linear coefficient describes it. Close to that point the band's branches part by 2αk, with α of 0.42 eV Å roughly along [3 0 −1], 0.23 along [0 1 0], and next to nothing at right angles to both, which doesn't count as the edge's.", "The remaining notes are on the crystal's structure and ground state.", "The crystal lies 88 meV per atom above another structure of this formula, a measured one (COD 1536099) in space group P2_1/c."]}, "run_times": {"this_property": ["r²SCAN single point, 2 runs (14 atoms): 11 s (3×3×3 k-mesh) and 26 s (96 k-points) on 4 vCPUs (AMD EPYC).", "r²SCAN single point with band energies, 3 runs (14 atoms, 3×3×3 k-mesh): from 11 s (bands at 45 k-points) to 21 s (bands at 81 k-points) on 16 vCPUs (AMD EPYC), summing to 48 s.", "r²SCAN single point with band energies (14 atoms, 3×3×3 k-mesh, bands at 15 k-points): 19 s on 4 vCPUs (AMD EPYC).", "r²SCAN+SOC single point with band energies (14 atoms, 3×3×3 k-mesh, with a search for the band edges over many further k-points): 53 s on 16 vCPUs (AMD EPYC).", "Together these used 31 vCPU-minutes."]}}